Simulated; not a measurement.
{"formula": "MgTi2O2(PO4)2", "space_group": "P2_1/c", "property": "point defect", "of": {"defect": "Nb on Ti's site"}, "method": {"name": "r²SCAN supercell at one k-point, searched from several starting structures in PBEsol, relaxed in VASP, given its energies by single points in our DFT code, corrected for its size, and set against HSE06's band edges", "program": "VASP 6.6.1 for the supercells' structures, with our DFT code for their energies, our DFT code for the band edges and the permittivity, and pydefect 0.10.1 for the correction", "known_error": "Twenty donors' levels were 0.15 eV from measured ones on average, but the seven deeper than 0.1 eV were 0.4 off and the worst 1.4; formation energies were 0.5 eV off for Schottky and Frenkel pairs, nearly all in halides, and a like calculation of neutral oxygen vacancies was 0.8 eV off. All those tests but the oxygen vacancies' had VASP's energies for the supercells, and not our DFT code's. The cells weren't relaxed again in our DFT code, which would usually change the energies only slightly. A capture's relaxation and emission peak are more sensitive to that."}, "notes": ["Charges from +1 to −1 were calculated, in a supercell of 90 atoms whose images lie 10.4 Å apart. There, at one mean-value k-point, away from Γ, VASP relaxed ten defect structures with PBEsol, and then, with r²SCAN, the best at each charge that the defect held. A relaxation stops, often at its first step in the second functional, once it is predicted to gain under 4 meV more in the first or 8 meV in the second, and that gain is counted. One that runs out of steps may have up to 50 meV left. The size correction (after Kumagai and Oba) uses a static permittivity of 8.9 to 14.2 by axis.", "Only the nearest neighbours are listed, so longer bonds may be left out. In such a compound of Ti, HSE06's gap may be too wide as well as too narrow, and the levels' depths err with it. The edges' error also passes into the formation energies of charged states, and of those with a shallow or localised carrier.", "The remaining notes are on the crystal's structure and ground state.", "In a wide-gap oxide of Ti, V, Nb, Ta, Mo or W, the gap in r²SCAN is typically 0 to 15% below the measured edge of absorption, by our tests."], "caution": "Some of these results are doubtful; see the notes after them.", "values": {"host_band_gap_eV": 5.07, "stable_charges": [1, 0], "further_charges_may_be_stable": true, "transition_levels": [{"charges": "+1/0", "above_valence_band_eV": 4.18, "below_conduction_band_eV": 0.89}], "formation_energy_with_fermi_level_at_valence_band_top_eV": {"+1": -3.51, "0": 0.67}, "formation_energy_with_fermi_level_in_mid_gap_eV": -0.98, "growth_for_these_energies": {"favours_the_defect": "most", "chemical_potentials_from_elements_at_0_K_eV": {"Nb": -1.85, "Ti": -3.33}, "in_equilibrium_with": ["solid NbP from the Materials Project", "solid MgNb₂O₆ from the Materials Project", "solid Mg₃(PO₄)₂ from the Materials Project", "solid NbO(PO₄) from the Materials Project"]}, "unpaired_electrons": {"+1": 0, "0": 1}, "capture_of_a_carrier": {"charge_before": 0, "captures": "hole", "zero_phonon_line_eV": 4.18, "relaxation_energy_eV": null, "mean_phonon_energy_meV": null, "huang_rhys_factor": null, "classical_barrier_to_nonradiative_capture_eV": null, "emission_peak_if_radiative_eV": null, "emission_width_at_300_K_eV": null}}, "structure": {"cell": {"a": 7.36, "b": 7.404, "c": 7.323, "beta": 119.47}, "sites": [["Mg", "2a", 0, 0, 0], ["Ti", "4e", 0.2665, 0.2225, 0.793], ["P", "4e", 0.2444, 0.6216, 0.9947], ["O", "4e", 0.0593, 0.7481, 0.4134], ["O", "4e", 0.2139, 0.0034, 0.3136], ["O", "4e", 0.2313, 0.1607, 1.0015], ["O", "4e", 0.2592, 0.5083, 0.1768], ["O", "4e", 0.443, 0.7336, 0.0716]], "relaxed_in": "r²SCAN", "starting_structure": "a calculated one from the Materials Project"}, "ground_state": {"method": "r²SCAN", "program": "our DFT code", "energy_above_hull_meV_per_atom": 0, "magnetic_order": "none"}, "notes_on_the_results": {"notes": ["Aligned by the mean electrostatic potential, HSE06's valence-band top lies 0.77 eV below r²SCAN's, and its conduction-band bottom 0.62 eV above r²SCAN's, whose gap is 3.67 eV with the supercell's settings. Unless it is said below, a deep level stays put while those edges move, so its depth changes by that edge's shift.", "The formation energies and levels are from single points in our DFT code with r²SCAN, at the same k-point, on the structures that VASP relaxed: the perfect cell's and the defect's at charges of +1 and 0. The elements' energies are our DFT code's too, as the chemical potentials are. The structures, the spins, the orbitals that decide which states count and the relaxation that follows a capture are VASP's. So are r²SCAN's own gap and band edges above, and the energy by which the perfect crystal traps a carrier, which therefore compares only roughly with the energies here.", "At a charge of +1, it has 6 O at 1.82 to 2.15 Å, where Ti had 6 O at 1.73 to 2.20 Å. At a charge of 0, with one unpaired electron and 79% of the atoms' spin on one Nb, it has 6 O at 1.84 to 2.18 Å, where Ti had 6 O at 1.73 to 2.20 Å.", "At a charge of 0 the defect can capture a hole from the valence-band top, which frees 4.18 eV. The energy that the atoms then give to phonons is too sensitive to the small forces that were left on the initial structure, so it isn't given, and nor is what follows from it. Any error in HSE06's gap passes into these energies. Transitions within Nb's own d or f shells weren't calculated. The hole is taken from its band's edge, though by this method it first traps itself in this crystal, by 0.94 eV, which would lower the zero-phonon line by as much.", "Where Nb has a partly filled d or f shell, its levels are less sure, since r²SCAN misplaces such a shell. At a charge of −1 the extra electrons spread widely from each of the search's usual starting structures that settled in PBEsol, whose conduction band lies too low. So four distorted starting structures were relaxed again at a k-point where that band lies 0.08 eV higher. None gave a settled structure with those electrons localised in the gap. A DX centre isn't ruled out.", "O₂ is taken as no richer than at 1000 K and 1 bar, and all else is at 0 K. With the Fermi level less than 3.51 eV above the valence-band top its energy is below zero, so it would form until it had pushed the Fermi level back."]}, "run_times": {"this_property": ["Our DFT code, r²SCAN single point, 4 runs: from 15 s (30 atoms, 36 k-points) to 1.8 min (90 atoms, 1 k-point, spin-polarised) on 4 vCPUs, summing to 3.4 min.", "Our DFT code, HSE06 single point with band energies (30 atoms, 20 k-points, bands at 3 k-points): 1.8 min on 16 vCPUs (AMD EPYC).", "Our DFT code, r²SCAN single point with band energies (30 atoms, 64 k-points, bands at 4 k-points): 7 s on 16 vCPUs (AMD EPYC).", "Our DFT code, r²SCAN DFPT Γ-point phonons, permittivity and Born charges with their ground state (30 atoms, 36 k-points, further k-points of its own for the field's response): 82 s on 16 vCPUs (AMD EPYC).", "pydefect, finite-size charge corrections, 11 runs: 2 to 4 s each on 4 vCPUs (AMD EPYC), summing to 27 s.", "Its runs, timed or not, include those on the perfect crystal, and any on an element, but not those behind its hull of competing phases."]}}